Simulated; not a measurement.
{"formula": "LaMgAg2Al", "space_group": "I-4m2", "property": "electric field gradients and quadrupole couplings", "method": {"name": "r²SCAN", "program": "dft", "known_error": "In our tests on 74 crystals, 83 quadrupole couplings of various elements lay typically 10% from the measured ones, and within 25% four times in five, though small ones can be far off."}, "notes": ["The gradients are for atoms at rest. Vzz is the tensor's principal value of largest size. A coupling is the size of eQVzz/h, for the isotope's tabulated quadrupole moment Q (Stone, IAEA, INDC(NDS)-0833, 2021)."], "caution": "Some of these results are doubtful; see the notes after them.", "structure": {"cell": {"a": 4.369, "c": 11.874}, "sites": [["La", "2a", 0, 0, 0], ["Mg", "2c", 0, 0.5, 0.25], ["Ag", "4e", 0, 0, 0.384], ["Al", "2d", 0, 0.5, 0.75]], "relaxed_in": "r²SCAN", "starting_structure": "a calculated one from the Alexandria database"}, "values": {"sites": {"La": {"Vzz_1e21_V_per_m2": 5.76, "asymmetry": 0.0, "isotope": "139La", "quadrupole_coupling_size_MHz": 28.7, "highest_NQR_line_MHz": 6.15}, "Mg": {"Vzz_1e21_V_per_m2": -0.43, "asymmetry": 0.0, "isotope": "25Mg", "quadrupole_coupling_size_MHz": 2.06, "highest_NQR_line_MHz": 0.619}, "Ag": {"Vzz_1e21_V_per_m2": 5.19, "asymmetry": 0.12}, "Al": {"Vzz_1e21_V_per_m2": -1.07, "asymmetry": 0.0, "Vzz_axis": "along c", "isotope": "27Al", "quadrupole_coupling_size_MHz": 3.8, "highest_NQR_line_MHz": 1.14}}}, "ground_state": {"method": "r²SCAN", "program": "dft", "energy_above_hull_meV_per_atom": 77, "magnetic_order": "none"}, "notes_on_the_results": {"notes": ["By Löwdin's projections, Al's p orbital along the axis of Vzz holds 0.99 electrons, and the two across it 0.96 each on average. These counts move charge from anions to cations, so they compare only between sites with like neighbours, and to about 0.03 electron. In our tests an imbalance of under 0.2 electron followed the gradient poorly.", "At La, Mg and Ag, a coarser mesh of k-points may change the gradient by up to a quarter, or by 0.04 × 10²¹ V/m² where it is small."]}, "run_times": {"this_property": ["r²SCAN single point with electric field gradients (5 atoms, 4,000 k-points): 11 s on 16 vCPUs (AMD EPYC).", "r²SCAN single point with electric field gradients (5 atoms, 1,728 k-points): 26 s on 4 vCPUs (AMD EPYC).", "r²SCAN single point (5 atoms, 864 k-points): 18 s on 4 vCPUs (AMD EPYC).", "Together these used 5.9 vCPU-minutes."]}}